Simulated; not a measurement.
{"formula": "CuMnP2Se6", "space_group": "C2", "property": "band gap", "method": {"name": "HSE06, without phonons or spin–orbit coupling", "program": "dft", "known_error": "In our tests on 44 magnetic insulators of 3d metals, HSE06 missed the measured gap, mostly an edge of absorption, by 0.7 eV on average, and was usually too wide."}, "notes": ["The least direct gap is taken within one spin.", "HSE06's band edges were sought on its k-mesh, at points where the ground state's bands lie at or near their edges, and where its own levels pointed to a narrower gap. So a place that symmetry doesn't fix is usually taken from those bands, and is only rough.", "HSE06 can hold up moments and open a false gap in a compound that is really a metal, as many with one d electron or a mixed valence are.", "Coordinates of k are in the reciprocal axes of the conventional cell.", "The remaining notes are on the crystal's structure and ground state.", "Without a U, r²SCAN+rVV10 can turn an insulating sulfide or selenide with moments into a metal, as r²SCAN did GaV₄S₈ in our tests, though most such metals had no gap in HSE06 either.", "r²SCAN+rVV10 can give a metal moments that are too large, or that the real one lacks, and can choose the wrong order."], "values": {"band_gap_eV": 0.13, "gap_type": "indirect", "valence_top_at": "zone-boundary point k = (0, 1, 0)", "conduction_bottom_at": "near k = (0.27, 0.03, −0.24)", "least_direct_gap_eV": 0.37, "least_direct_gap_at": "near k = (0.27, 0, −0.27)"}, "structure": {"cell": {"a": 6.208, "b": 10.903, "c": 6.951, "beta": 105.96}, "sites": [["Cu", "2a", 0, 0, 0], ["Mn", "2a", 0, 0.6743, 0], ["P", "4c", 0.0552, 0.3392, 0.1659], ["Se", "4c", 0.2422, 0.8413, 0.2526], ["Se", "4c", 0.256, 0.5079, 0.2425], ["Se", "4c", 0.2524, 0.6702, 0.7497]], "relaxed_in": "r²SCAN+rVV10", "starting_structure": "a calculated one, made by putting other elements into a structure from the Materials Project or the Crystallography Open Database and relaxing it with the learned potential PET-OMat"}, "ground_state": {"method": "r²SCAN+rVV10", "program": "dft", "energy_above_hull_meV_per_atom": 3, "band_gap_eV": 0.0, "magnetic_order": "ferromagnetic"}, "notes_on_the_results": {"notes": ["Both edges belong to the majority spin."]}, "run_times": {"this_property": ["HSE06 single point with band energies, 3 runs (10 atoms, 80 k-points, spin-polarised): from 87 s to 2.0 min (both of those: bands at 11 k-points) on 16 vCPUs (AMD EPYC), summing to 5.0 min.", "PBEsol+U single point, 2 runs (10 atoms, 18 k-points, spin-polarised): 7 to 12 s each on 4 vCPUs.", "PBEsol+U search for the lowest filling of the orbitals (10 atoms, 18 k-points, spin-polarised, light settings): 17 s on 4 vCPUs (Intel Xeon 6975P-C).", "HSE06 single point with band energies (10 atoms, 80 k-points, bands at 9 k-points, spin-polarised): 2.7 min on 16 vCPUs (Intel Xeon).", "Together these used 2.1 vCPU-hours."]}}